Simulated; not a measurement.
{"formula": "Sc4InS2", "space_group": "Cmcm", "property": "electron–phonon coupling and superconductivity", "method": {"name": "Harmonic phonons and their coupling to the electrons by linear response in r²SCAN, without spin–orbit coupling, and then the isotropic Eliashberg equations, with an assumed μ* of 0.13, the conventional value (arXiv:cond-mat/9604124), which we take at the phonons' root mean square energy", "program": "dft", "known_error": "In our tests on 39 superconductors it gave 0.3 to 5.5 times the measured transition temperature, and typically 1.3 times, on 20 its λ was typically 1.5 times the value inferred from experiment, and a few metals that hardly superconduct, or don't, got transitions of up to 12 K."}, "notes": ["The mesh of phonons stands for a supercell 11 Å wide. The electrons' smearing of 0.4 eV, with which the phonons were calculated, can hide a weak charge-density wave. For the sums over the Fermi surface, the phonons and their coupling were interpolated onto a much denser mesh.", "Spin fluctuations are left out, and if they are strong here they would lower the transition, or remove it.", "A transition temperature of zero means that none was found down to 0.1 K.", "Our own script gets the gap at 0 K, which is Δ and not 2Δ, from the isotropic transition by Mitrović's fit, the coherence length from that gap, and the penetration depth from λ and the plasma energy, as means over directions for a crystal without defects."], "caution": "Some of these results are doubtful; see the notes after them.", "values": {"electron_phonon_coupling_lambda": 0.37, "lambda_by_the_element_that_moves": {"Sc": 0.23, "In": 0.09, "S": 0.06}, "three_lowest_branches_share_of_lambda_percent": 19, "most_strongly_coupled_share_of_the_zone_that_gives_half_of_lambda_percent": 44, "superconducting_temperature_K": 0.17, "superconducting_temperature_at_other_mu_star_K": {"0.10": 0.46, "0.16": 0}, "superconducting_temperature_anisotropic_K": 0.19, "superconducting_temperature_by_mcmillans_formula_K": 0.2, "superconducting_temperature_by_allen_and_dynes_formula_K": 0.2, "superconducting_gap_meV": 0.025, "london_penetration_depth_nm": 85, "coherence_length_nm": 1800, "sommerfeld_coefficient_with_phonon_enhancement_mJ_per_K2_per_mol_of_formula_units": 15, "states_of_both_spins_at_fermi_level_per_eV_per_atom": 0.65, "plasma_energy_eV": 2.7, "root_mean_square_fermi_speed_1e6_m_per_s": 0.3, "coupling_weighted_logarithmic_mean_phonon_energy_meV": 17, "coupling_weighted_root_mean_square_phonon_energy_meV": 22, "lambda_times_mean_square_phonon_energy_meV2": 180, "phonon_energy_below_which_half_of_lambda_lies_meV": 19, "highest_phonon_energy_meV": 46}, "structure": {"cell": {"a": 3.689, "b": 12.37, "c": 12.638}, "sites": [["Sc", "4a", 0, 0, 0], ["Sc", "4c", 0, 0.4189, 0.25], ["Sc", "8f", 0, 0.2631, 0.6165], ["In", "4c", 0, 0.1044, 0.25], ["S", "8f", 0, 0.3659, 0.0563]], "relaxed_in": "r²SCAN", "starting_structure": "a guess, made by putting other elements into another crystal's structure, and relaxing or resizing it with learned potentials"}, "ground_state": {"method": "r²SCAN", "program": "dft", "energy_above_hull_meV_per_atom": 6, "magnetic_order": "none"}, "notes_on_the_results": {"notes": ["The anisotropic transition temperature is from equations that let the gap vary over the Fermi surface, and follow the density of states away from the Fermi level. At a quarter of that temperature, the middle 90% of the states at the Fermi level have gaps of 0.022 to 0.036 meV, a spread of 48% of their mean. With a transition under 1 K, that spread is unsure, and isn't among the values.", "With an eighth of the points on the mesh for the Fermi surface, λ comes out within 1%, and the transition within 0.1 K. The full mesh's density of states is within 3% of the converged one. The phonons' own mesh wasn't refined. The phonons were calculated directly at none of the wavevectors that would double the primitive cell, so an instability there could be missed."]}, "run_times": {"this_property": ["r²SCAN single point (14 atoms, 40 k-points): 12 s on 4 vCPUs (AMD EPYC).", "r²SCAN single point (14 atoms, 324 k-points): 13 s on 16 vCPUs (AMD EPYC).", "r²SCAN relaxation (14 atoms, 180 k-points, 2 steps): 12 s on 16 vCPUs (AMD EPYC).", "r²SCAN DFPT electron–phonon coupling with its ground state, Boltzmann resistivity and Eliashberg equations (14 atoms, 135 k-points, 5-point q-mesh, 2,560-point fine k- and q-mesh): 80 min on 60 vCPUs (Intel Xeon).", "Together these used 80 vCPU-hours."]}}